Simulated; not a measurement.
{"material": "LaPd₃ on β-Ga₂O₃(001)", "family": "contacts to zinc oxide and gallium oxide", "design": {"semiconductor": "beta-Ga2O3", "face": "(001)", "contact": "LaPd3"}, "name": "LaPd₃ on β-Ga₂O₃(001)", "semiconductor": "beta-Ga2O3", "semiconductor_face": "(001)", "contact": "LaPd3", "contact_structure": "relaxed from COD 1523422", "contact_space_group": "Pm-3m", "spin": "none, so any magnetic order is left out", "terminating_element": null, "segregated_element": null, "method": "Periodic cells of alternating semiconductor and contact, each with two interfaces and its own orientation of the contact, which takes the strain. The learned potential PET-MAD chose each cell's endings and arrangement. The DFT code then relaxed all but the semiconductor's middle in r²SCAN (PAW, 480 eV). A barrier joins r²SCAN's Fermi level to the bulk's HSE06 band edges through the electrostatic potential in that middle. It and the interface energy are means of the cell's two interfaces. The interface energy is against the bulk semiconductor and the strained contact, whose strain energy is the learned potential's, at the chemical potentials given, which are in the middle of any range that is left free, and against the pure element for any added atoms. That with no reservoir has each cell at the potentials that favour it least, of those that the two crystals allow. A relaxation has settled once its forces are under 0.12 eV/Å and the next step promises under 0.03 eV, or once they are under 0.35 eV/Å and two steps have gained under 0.03 eV.", "check_against_measurements": {"summary": "This method failed its comparison with measurements on such contacts. Against published electron barriers of 28 contacts on ZnO and β-Ga₂O₃, it was 0.57 eV off (root mean square), and 0.28 eV too low on average. The difference between two contacts was 0.75 eV off, which is worse than the 0.25 eV of predicting none, as it makes barriers vary with the metal far more than measured ones do. Compounds and interface energies are unchecked. That comparison came before the search was made to favour stoichiometric faces, and a rerun of most of its cases was still worse than predicting none. The calculated gaps of ZnO and β-Ga₂O₃ are only 2.50 and 4.19 eV, against a measured 3.35 (as quoted in Allen's thesis, University of Canterbury, 2008) and 4.88 (as quoted by Mock et al., Physical Review B 96, 245205, 2017), so hole barriers are probably too low. So these values are this method's, and aren't known to be a real contact's.", "properties": {}}, "notes": ["every interface is clean and at 0 K; the search lets the outer 3 to 4 Å of each crystal mix, which for a reactive metal can take up most or all of the contact, as that may be only 11 Å thick", "the search is short and can miss the lowest arrangement, and the barriers have no image lowering or band bending", "the k-mesh is shifted to leave out the zone's centre, so states at a band's very edge aren't sampled; a negative barrier means that the Fermi level lies in the band, and its size is rough", "in choosing the cells, any more or less O than a stoichiometric face has was priced at whichever end of the semiconductor's range of chemical potentials favours it least"], "caution": "Some of these results are doubtful; see the notes after them.", "electron_barrier_eV": 0.37, "hole_barrier_eV": 3.82, "hse06_band_gap_eV": 4.19, "interface_energy_J_per_m2": -0.47, "interface_energy_with_no_reservoir_J_per_m2": 0.89, "values_are": "means over the cells", "cells_without_a_result": 0, "barrier_standard_error_eV": 0.42, "barrier_standard_error_is": "from the difference between a cell's two interfaces", "chemical_potentials_against_the_elements_eV": {"Ga": -2.61, "O": -1.74, "La": -1.66, "Pd": -0.55}, "cells": [{"contact_face": "(100)", "contact_strains_percent": [3.1, 2.3], "area_angstrom2": 74.5, "formula": "Ga65La16O104Pd38", "electron_barrier_eV": 0.22, "hole_barrier_eV": 3.96, "interface_energy_J_per_m2": -1.11, "rough_electron_barriers_at_the_semiconductors_upper_and_lower_faces_from_the_field_in_its_middle_eV": [-0.01, 0.45], "k_mesh": [4, 2, 1], "largest_force_eV_per_angstrom": 0.065, "relaxation_settled": true, "thickest_mixed_layer_angstrom": 0.0, "contact_atoms": 54, "contact_atoms_over_3.6_angstrom_from_the_semiconductors": 33, "structure_from_the_learned_potential": {"lattice_angstrom": [[-6.077, 0.0, 0.0], [0.0, -12.256, 0.0], [-2.883, -0.807, 38.253]], "species": ["Pd", "Pd", "Pd", "Pd", "Pd", "Pd", "Pd", "Pd", "Pd", "Pd", "Pd", "La", "La", "La", "La", "O", "O", "O", "O", "O", "O", "O", "O", "Ga", "Ga", "Ga", "Ga", "O", "O", "O", "O", "Ga", "Ga", "Ga", "Ga", "O", "O", "O", "O", "O", "O", "O", "O", "Ga", "Ga", "Ga", "Ga", "O", "O", "O", "O", "Ga", "Ga", "Ga", "Ga", "O", "O", "O", "O", "O", "O", "O", "O", "Ga", "Ga", "Ga", "Ga", "O", "O", "O", "O", "Ga", "Ga", "Ga", "Ga", "O", "O", "O", "O", "O", "O", "O", "O", "Ga", "Ga", "Ga", "Ga", "O", "O", "O", "O", "Ga", "Ga", "Ga", "Ga", "O", "O", "O", "O", "O", "O", "O", "O", "Ga", "Ga", "Ga", "Ga", "O", "O", "O", "O", "Ga", "Ga", "Ga", "Ga", "O", "O", "O", "O", "O", "O", "O", "O", "Ga", "Ga", "Ga", "Ga", "O", "O", "O", "O", "Ga", "Ga", "Ga", "Ga", "O", "O", "O", "O", "O", "O", "O", "O", "Ga", "Ga", "Ga", "Ga", "O", "O", "O", "O", "Ga", "Ga", "Ga", "Ga", "O", "O", "O", "O", "O", "O", "O", "O", "Ga", "Ga", "Ga", "Ga", "O", "O", "Ga", "O", "O", "Ga", "Ga", "Ga", "O", "O", "O", "O", "O", "O", "O", "O", "Ga", "La", "La", "La", "La", "Pd", "Pd", "Pd", "Pd", "Pd", "Pd", "Pd", "Pd", "Pd", "Pd", "Pd", "La", "La", "La", "La", "Pd", "Pd", "Pd", "Pd", "Pd", "Pd", "Pd", "Pd", "Pd", "Pd", "Pd", "Pd", "La", "La", "La", "La", "Pd", "Pd", "Pd", "Pd"], "cartesian_positions_angstrom": [[-5.367, -8.657, -15.099], [-2.217, -8.671, -15.069], [-2.213, -2.442, -15.091], [-5.433, -2.459, -15.066], [-2.233, -5.64, -15.029], [-5.405, -11.842, -14.988], [-5.382, -5.629, -14.973], [-2.223, -11.811, -14.971], [-3.817, -4.025, -13.504], [-3.805, -10.23, -13.47], [-0.753, -7.186, -13.28], [-3.936, -0.95, -12.62], [-3.753, -7.013, -12.601], [-0.852, -4.218, -12.512], [-0.687, -10.468, -12.47], [-4.892, -8.904, -11.922], [-2.712, -2.752, -11.919], [-1.86, -8.501, -11.847], [-5.702, -2.36, -11.84], [-5.93, -5.908, -10.873], [-1.671, -12.026, -10.848], [-4.725, -12.02, -10.756], [-2.894, -5.911, -10.735], [-2.854, -2.892, -10.068], [-4.739, -9.024, -10.069], [-5.832, -2.707, -10.05], [-1.745, -8.829, -10.039], [-1.265, -3.804, -9.924], [-0.251, -9.935, -9.917], [-3.182, -9.908, -9.757], [-4.4, -3.789, -9.728], [-3.135, -11.813, -9.576], [-1.366, -5.727, -9.569], [-4.469, -5.688, -9.557], [-0.154, -11.861, -9.547], [-4.574, -7.578, -8.91], [-3.031, -1.442, -8.914], [-1.501, -7.528, -8.808], [-0.016, -1.41, -8.806], [-6.043, -5.523, -8.128], [-1.555, -11.653, -8.12], [-4.575, -11.649, -8.115], [-3.021, -5.526, -8.103], [-1.554, -1.264, -7.399], [-6.043, -7.392, -7.401], [-4.585, -1.24, -7.381], [-3.011, -7.364, -7.376], [-1.553, -3.19, -7.178], [-6.047, -9.318, -7.177], [-3.008, -9.285, -7.108], [-4.588, -3.156, -7.096], [-0.028, -4.175, -6.813], [-1.494, -10.305, -6.811], [-4.523, -10.305, -6.81], [-3.075, -4.179, -6.806], [-4.542, -7.041, -6.267], [-3.057, -0.911, -6.267], [-1.483, -7.033, -6.257], [-0.034, -0.902, -6.257], [-4.554, -10.766, -5.042], [-3.042, -4.641, -5.039], [-1.514, -10.765, -5.043], [-0.007, -4.638, -5.045], [-4.557, -7.505, -4.484], [-3.038, -1.377, -4.484], [-1.519, -7.505, -4.484], [0.0, -1.377, -4.484], [-4.557, -2.371, -4.196], [-3.038, -8.498, -4.196], [-1.519, -2.371, -4.196], [0.0, -8.498, -4.196], [-4.557, -4.28, -3.866], [-3.038, -10.408, -3.866], [-1.519, -4.28, -3.866], [0.0, -10.408, -3.866], [-4.557, -6.171, -3.178], [-3.038, -0.043, -3.178], [-1.519, -6.171, -3.178], [0.0, -0.043, -3.178], [-4.557, -10.242, -2.462], [-3.038, -4.115, -2.462], [-1.519, -10.242, -2.462], [0.0, -4.115, -2.462], [-4.557, -12.133, -1.775], [-3.038, -6.005, -1.775], [-1.519, -12.133, -1.775], [0.0, -6.005, -1.775], [-4.557, -1.787, -1.445], [-3.038, -7.915, -1.445], [-1.519, -1.787, -1.445], [0.0, -7.915, -1.445], [-4.557, -8.908, -1.156], [-3.038, -2.78, -1.156], [-1.519, -8.908, -1.156], [0.0, -2.78, -1.156], [-4.557, -5.652, -0.616], [-3.038, -11.78, -0.616], [-1.519, -5.652, -0.616], [0.0, -11.78, -0.616], [-4.557, -9.376, 0.616], [-3.038, -3.248, 0.616], [-1.519, -9.376, 0.616], [0.0, -3.248, 0.616], [-4.557, -6.119, 1.156], [-3.038, -12.247, 1.156], [-1.519, -6.119, 1.156], [0.0, -12.247, 1.156], [-4.557, -0.985, 1.445], [-3.038, -7.113, 1.445], [-1.519, -0.985, 1.445], [0.0, -7.113, 1.445], [-4.557, -2.894, 1.775], [-3.038, -9.022, 1.775], [-1.519, -2.894, 1.775], [0.0, -9.022, 1.775], [-4.557, -4.785, 2.462], [-3.038, -10.913, 2.462], [-1.519, -4.785, 2.462], [0.0, -10.913, 2.462], [-4.557, -8.857, 3.178], [-3.038, -2.729, 3.178], [-1.519, -8.857, 3.178], [0.0, -2.729, 3.178], [-4.557, -10.747, 3.866], [-3.038, -4.619, 3.866], [-1.519, -10.747, 3.866], [0.0, -4.619, 3.866], [-4.557, -0.401, 4.196], [-3.038, -6.529, 4.196], [-1.519, -0.401, 4.196], [0.0, -6.529, 4.196], [-4.557, -7.522, 4.484], [-3.038, -1.394, 4.484], [-1.519, -7.522, 4.484], [0.0, -1.394, 4.484], [-4.554, -4.261, 5.055], [-3.041, -10.394, 5.051], [-1.518, -4.255, 5.05], [-0.001, -10.397, 5.055], [-4.543, -7.99, 6.267], [-3.049, -1.868, 6.256], [-1.514, -7.988, 6.271], [-0.008, -1.864, 6.266], [-1.504, -4.725, 6.809], [-3.05, -10.83, 6.816], [-4.547, -4.719, 6.821], [-0.01, -10.834, 6.823], [-6.065, -5.727, 7.13], [-1.532, -11.842, 7.173], [-3.024, -5.704, 7.197], [-4.567, -11.839, 7.199], [-1.526, -1.52, 7.372], [-4.571, -1.525, 7.386], [0.008, -7.648, 7.392], [-3.023, -7.638, 7.404], [-4.566, -3.376, 8.145], [-1.532, -3.384, 8.143], [-6.067, -9.502, 8.148], [-3.025, -9.504, 8.149], [-3.035, -1.357, 8.779], [-4.548, -7.449, 8.821], [-6.076, -1.334, 8.866], [-1.528, -7.444, 8.873], [-3.048, -3.189, 9.525], [-4.504, -9.26, 9.564], [-0.058, -3.18, 9.607], [-1.476, -9.284, 9.636], [-0.058, -5.075, 9.804], [-1.44, -11.206, 9.919], [-2.929, -12.228, 9.918], [-4.447, -11.184, 9.974], [-3.167, -5.063, 9.987], [-5.991, -12.175, 10.037], [-1.594, -6.033, 10.056], [-4.68, -6.139, 10.079], [-4.558, -2.907, 10.782], [-6.002, -9.033, 10.786], [-1.584, -2.925, 10.831], [-2.998, -9.107, 10.833], [-2.989, -0.523, 11.701], [-5.806, -0.404, 11.813], [-1.714, -6.288, 11.86], [-4.727, -6.54, 11.87], [-4.416, -1.691, 12.207], [-3.761, -10.606, 12.559], [-3.356, -4.933, 12.725], [-0.448, -7.88, 12.816], [-1.296, -1.773, 12.928], [-0.782, -10.885, 13.422], [-3.532, -7.925, 13.423], [-4.235, -2.268, 14.5], [-5.887, -4.304, 14.614], [-5.152, -9.456, 15.163], [-2.299, -0.209, 15.167], [-1.992, -6.356, 15.215], [-2.17, -9.426, 15.179], [-5.304, 0.022, 15.149], [-5.025, -6.671, 15.279], [-2.132, -3.484, 15.358], [-0.468, -1.829, 17.021], [-3.662, -10.975, 17.2], [-0.636, -7.996, 17.215], [-3.776, -4.898, 17.133], [-3.591, -1.795, 17.222], [-0.65, -10.986, 17.205], [-3.619, -7.994, 17.307], [-0.622, -4.943, 17.272], [-2.102, -3.352, 19.144], [-5.189, -0.296, 19.188], [-2.107, -9.525, 19.276], [-5.178, -6.418, 19.25], [-2.069, -0.3, 19.184], [-5.191, -9.516, 19.262], [-2.141, -6.397, 19.237], [-5.182, -3.342, 19.198], [-0.622, -1.825, 21.266], [-3.645, -11.06, 21.283], [-0.617, -7.939, 21.309], [-3.635, -4.872, 21.263], [-3.647, -1.808, 21.157], [-0.594, -11.036, 21.324], [-3.648, -7.95, 21.206], [-0.611, -4.884, 21.304]]}, "structure_relaxed_in_r2scan": {"lattice_angstrom": [[-6.077, 0.0, 0.0], [0.0, -12.256, 0.0], [-2.902, -0.847, 38.299]], "species": ["Pd", "Pd", "Pd", "Pd", "Pd", "Pd", "Pd", "Pd", "Pd", "Pd", "Pd", "La", "La", "La", "La", "O", "O", "O", "O", "O", "O", "O", "O", "Ga", "Ga", "Ga", "Ga", "O", "O", "O", "O", "Ga", "Ga", "Ga", "Ga", "O", "O", "O", "O", "O", "O", "O", "O", "Ga", "Ga", "Ga", "Ga", "O", "O", "O", "O", "Ga", "Ga", "Ga", "Ga", "O", "O", "O", "O", "O", "O", "O", "O", "Ga", "Ga", "Ga", "Ga", "O", "O", "O", "O", "Ga", "Ga", "Ga", "Ga", "O", "O", "O", "O", "O", "O", "O", "O", "Ga", "Ga", "Ga", "Ga", "O", "O", "O", "O", "Ga", "Ga", "Ga", "Ga", "O", "O", "O", "O", "O", "O", "O", "O", "Ga", "Ga", "Ga", "Ga", "O", "O", "O", "O", "Ga", "Ga", "Ga", "Ga", "O", "O", "O", "O", "O", "O", "O", "O", "Ga", "Ga", "Ga", "Ga", "O", "O", "O", "O", "Ga", "Ga", "Ga", "Ga", "O", "O", "O", "O", "O", "O", "O", "O", "Ga", "Ga", "Ga", "Ga", "O", "O", "O", "O", "Ga", "Ga", "Ga", "Ga", "O", "O", "O", "O", "O", "O", "O", "O", "Ga", "Ga", "Ga", "Ga", "O", "O", "Ga", "O", "O", "Ga", "Ga", "Ga", "O", "O", "O", "O", "O", "O", "O", "O", "Ga", "La", "La", "La", "La", "Pd", "Pd", "Pd", "Pd", "Pd", "Pd", "Pd", "Pd", "Pd", "Pd", "Pd", "La", "La", "La", "La", "Pd", "Pd", "Pd", "Pd", "Pd", "Pd", "Pd", "Pd", "Pd", "Pd", "Pd", "Pd", "La", "La", "La", "La", "Pd", "Pd", "Pd", "Pd"], "cartesian_positions_angstrom": [[-5.386, -8.558, -15.095], [-2.153, -8.598, -15.039], [-2.14, -2.375, -15.095], [-5.44, -2.428, -15.073], [-2.162, -5.659, -15.032], [-5.448, -11.858, -15.003], [-5.363, -5.625, -14.956], [-2.181, -11.804, -14.966], [-3.755, -3.974, -13.618], [-3.829, -10.212, -13.594], [-0.71, -7.128, -13.191], [-3.991, -0.963, -12.662], [-3.678, -7.045, -12.653], [-0.85, -4.134, -12.578], [-0.683, -10.391, -12.523], [-4.859, -8.892, -11.917], [-2.736, -2.71, -11.91], [-1.844, -8.496, -11.775], [-5.739, -2.326, -11.794], [-5.955, -5.884, -10.842], [-1.64, -11.979, -10.827], [-4.689, -12.051, -10.731], [-2.927, -5.935, -10.72], [-2.88, -2.869, -10.08], [-4.714, -8.999, -10.081], [-5.868, -2.727, -10.024], [-1.721, -8.867, -9.992], [-1.307, -3.799, -9.903], [-0.206, -9.929, -9.878], [-3.184, -9.903, -9.694], [-4.413, -3.775, -9.706], [-3.121, -11.807, -9.589], [-1.383, -5.725, -9.597], [-4.483, -5.678, -9.578], [-0.135, -11.854, -9.566], [-4.574, -7.568, -8.881], [-3.023, -1.434, -8.885], [-1.502, -7.526, -8.784], [-0.021, -1.407, -8.788], [-6.054, -5.512, -8.114], [-1.542, -11.644, -8.103], [-4.569, -11.646, -8.092], [-3.032, -5.518, -8.091], [-1.547, -1.246, -7.404], [-6.05, -7.372, -7.407], [-4.579, -1.226, -7.39], [-3.017, -7.349, -7.388], [-1.55, -3.173, -7.134], [-6.05, -9.299, -7.126], [-3.007, -9.269, -7.06], [-4.588, -3.143, -7.063], [-0.026, -4.168, -6.815], [-1.494, -10.296, -6.809], [-4.523, -10.293, -6.814], [-3.074, -4.168, -6.813], [-4.546, -7.034, -6.253], [-3.053, -0.909, -6.254], [-1.491, -7.023, -6.243], [-0.027, -0.899, -6.244], [-4.554, -10.752, -5.029], [-3.042, -4.624, -5.029], [-1.514, -10.755, -5.028], [-0.006, -4.624, -5.031], [-4.557, -7.505, -4.484], [-3.038, -1.377, -4.484], [-1.519, -7.505, -4.484], [0.0, -1.377, -4.484], [-4.557, -2.371, -4.196], [-3.038, -8.498, -4.196], [-1.519, -2.371, -4.196], [0.0, -8.498, -4.196], [-4.557, -4.28, -3.866], [-3.038, -10.408, -3.866], [-1.519, -4.28, -3.866], [0.0, -10.408, -3.866], [-4.557, -6.171, -3.178], [-3.038, -0.043, -3.178], [-1.519, -6.171, -3.178], [0.0, -0.043, -3.178], [-4.557, -10.242, -2.462], [-3.038, -4.115, -2.462], [-1.519, -10.242, -2.462], [0.0, -4.115, -2.462], [-4.557, -12.133, -1.775], [-3.038, -6.005, -1.775], [-1.519, -12.133, -1.775], [0.0, -6.005, -1.775], [-4.557, -1.787, -1.445], [-3.038, -7.915, -1.445], [-1.519, -1.787, -1.445], [0.0, -7.915, -1.445], [-4.557, -8.908, -1.156], [-3.038, -2.78, -1.156], [-1.519, -8.908, -1.156], [0.0, -2.78, -1.156], [-4.557, -5.652, -0.616], [-3.038, -11.78, -0.616], [-1.519, -5.652, -0.616], [0.0, -11.78, -0.616], [-4.557, -9.376, 0.616], [-3.038, -3.248, 0.616], [-1.519, -9.376, 0.616], [0.0, -3.248, 0.616], [-4.557, -6.119, 1.156], [-3.038, -12.247, 1.156], [-1.519, -6.119, 1.156], [0.0, -12.247, 1.156], [-4.557, -0.985, 1.445], [-3.038, -7.113, 1.445], [-1.519, -0.985, 1.445], [0.0, -7.113, 1.445], [-4.557, -2.894, 1.775], [-3.038, -9.022, 1.775], [-1.519, -2.894, 1.775], [0.0, -9.022, 1.775], [-4.557, -4.785, 2.462], [-3.038, -10.913, 2.462], [-1.519, -4.785, 2.462], [0.0, -10.913, 2.462], [-4.557, -8.857, 3.178], [-3.038, -2.729, 3.178], [-1.519, -8.857, 3.178], [0.0, -2.729, 3.178], [-4.557, -10.747, 3.866], [-3.038, -4.619, 3.866], [-1.519, -10.747, 3.866], [0.0, -4.619, 3.866], [-4.557, -0.401, 4.196], [-3.038, -6.529, 4.196], [-1.519, -0.401, 4.196], [0.0, -6.529, 4.196], [-4.557, -7.522, 4.484], [-3.038, -1.394, 4.484], [-1.519, -7.522, 4.484], [0.0, -1.394, 4.484], [-4.555, -4.278, 5.037], [-3.041, -10.404, 5.034], [-1.518, -4.274, 5.036], [-0.001, -10.407, 5.038], [-4.548, -7.994, 6.254], [-3.046, -1.875, 6.24], [-1.516, -7.992, 6.258], [-0.008, -1.874, 6.248], [-1.508, -4.736, 6.813], [-3.052, -10.842, 6.815], [-4.55, -4.73, 6.82], [-0.011, -10.844, 6.823], [-6.069, -5.742, 7.091], [-1.532, -11.856, 7.11], [-3.028, -5.726, 7.139], [-4.568, -11.856, 7.139], [-1.524, -1.53, 7.38], [-4.569, -1.542, 7.39], [0.003, -7.662, 7.408], [-3.028, -7.656, 7.416], [-4.561, -3.385, 8.116], [-1.535, -3.39, 8.118], [-6.069, -9.509, 8.125], [-3.036, -9.515, 8.128], [-3.034, -1.349, 8.759], [-4.553, -7.459, 8.81], [-6.081, -1.343, 8.821], [-1.538, -7.452, 8.858], [-3.035, -3.192, 9.536], [-4.53, -9.28, 9.584], [-0.057, -3.186, 9.618], [-1.5, -9.303, 9.65], [-0.066, -5.084, 9.775], [-1.439, -11.231, 9.854], [-2.944, -12.228, 9.934], [-4.476, -11.209, 9.93], [-3.157, -5.075, 9.934], [-6.004, -12.212, 10.044], [-1.595, -6.044, 10.072], [-4.674, -6.128, 10.065], [-4.55, -2.898, 10.732], [-6.035, -9.021, 10.763], [-1.57, -2.907, 10.798], [-3.027, -9.159, 10.814], [-2.979, -0.525, 11.698], [-5.797, -0.487, 11.79], [-1.74, -6.322, 11.857], [-4.766, -6.547, 11.838], [-4.391, -1.743, 12.221], [-3.787, -10.643, 12.635], [-3.404, -4.994, 12.805], [-0.442, -7.876, 12.84], [-1.296, -1.749, 12.996], [-0.768, -10.875, 13.408], [-3.557, -7.958, 13.397], [-4.05, -2.12, 14.534], [-5.663, -4.151, 14.802], [-5.133, -9.455, 15.182], [-2.248, -0.117, 15.205], [-2.008, -6.438, 15.225], [-2.176, -9.428, 15.182], [-5.353, 0.035, 15.166], [-5.037, -6.665, 15.279], [-2.104, -3.653, 15.291], [-0.487, -1.867, 17.034], [-3.665, -11.002, 17.255], [-0.63, -8.016, 17.253], [-3.74, -4.943, 17.202], [-3.57, -1.842, 17.258], [-0.646, -11.007, 17.252], [-3.634, -8.017, 17.352], [-0.625, -4.975, 17.278], [-2.083, -3.377, 19.172], [-5.195, -0.329, 19.211], [-2.091, -9.552, 19.313], [-5.197, -6.421, 19.289], [-2.066, -0.316, 19.227], [-5.206, -9.548, 19.302], [-2.113, -6.421, 19.277], [-5.195, -3.373, 19.201], [-0.611, -1.854, 21.272], [-3.658, -11.054, 21.299], [-0.606, -7.966, 21.328], [-3.621, -4.893, 21.27], [-3.644, -1.831, 21.162], [-0.61, -11.042, 21.462], [-3.645, -7.96, 21.205], [-0.591, -4.911, 21.435]]}}, {"contact_face": "(110)", "contact_strains_percent": [2.3, -2.8], "area_angstrom2": 74.5, "formula": "Ga64La17O97Pd39", "electron_barrier_eV": 0.51, "hole_barrier_eV": 3.67, "interface_energy_J_per_m2": 0.18, "rough_electron_barriers_at_the_semiconductors_upper_and_lower_faces_from_the_field_in_its_middle_eV": [1.32, -0.3], "k_mesh": [4, 2, 1], "largest_force_eV_per_angstrom": 0.106, "relaxation_settled": true, "thickest_mixed_layer_angstrom": 3.4, "contact_atoms": 56, "contact_atoms_over_3.6_angstrom_from_the_semiconductors": 32, "structure_from_the_learned_potential": {"lattice_angstrom": [[-6.077, 0.0, 0.0], [0.0, -12.256, 0.0], [1.347, 3.29, 38.113]], "species": ["La", "Pd", "La", "Pd", "La", "Pd", "Pd", "Pd", "Pd", "Pd", "Pd", "Pd", "Ga", "Pd", "La", "La", "Pd", "La", "Pd", "La", "O", "La", "O", "O", "O", "Ga", "Ga", "O", "O", "O", "O", "Ga", "Ga", "Ga", "Ga", "Ga", "O", "O", "O", "O", "O", "O", "O", "O", "Ga", "Ga", "Ga", "Ga", "O", "O", "O", "O", "Ga", "Ga", "Ga", "Ga", "O", "O", "O", "O", "O", "O", "O", "O", "Ga", "Ga", "Ga", "Ga", "O", "O", "O", "O", "Ga", "Ga", "Ga", "Ga", "O", "O", "O", "O", "O", "O", "O", "O", "Ga", "Ga", "Ga", "Ga", "O", "O", "O", "O", "Ga", "Ga", "Ga", "Ga", "O", "O", "O", "O", "O", "O", "O", "O", "Ga", "Ga", "Ga", "Ga", "O", "O", "O", "O", "Ga", "Ga", "Ga", "Ga", "O", "O", "O", "O", "O", "O", "O", "O", "Ga", "Ga", "Ga", "Ga", "O", "O", "O", "O", "Ga", "Ga", "Ga", "Ga", "O", "O", "O", "O", "O", "O", "O", "O", "Ga", "Ga", "Ga", "Ga", "O", "O", "O", "O", "Ga", "Ga", "Ga", "Ga", "O", "O", "O", "O", "O", "O", "O", "O", "Ga", "Ga", "Ga", "Ga", "O", "O", "Ga", "O", "Ga", "O", "Ga", "O", "O", "O", "O", "La", "O", "Ga", "La", "La", "Pd", "Pd", "Pd", "Pd", "Pd", "Pd", "Pd", "Pd", "Pd", "La", "La", "Pd", "Pd", "Pd", "La", "Pd", "Pd", "Pd", "Pd", "Pd", "Pd", "La", "La", "La", "Pd", "Pd", "Pd", "Pd", "Pd", "Pd", "Pd", "Pd", "Pd"], "cartesian_positions_angstrom": [[-2.062, -7.619, -16.562], [-5.108, -11.642, -16.579], [-2.071, -11.628, -16.469], [-5.092, -3.532, -16.39], [-2.045, -3.507, -16.315], [-5.055, -7.645, -16.38], [-3.762, -1.306, -15.026], [-0.54, -1.402, -14.998], [-3.618, -5.631, -14.941], [-0.443, -9.61, -14.96], [-0.338, -5.65, -14.896], [-3.707, -9.744, -14.788], [-5.46, -11.601, -14.119], [-1.916, -7.786, -13.704], [-4.936, -3.383, -13.465], [-4.793, -7.52, -13.119], [-2.148, -2.375, -12.904], [-2.842, -11.843, -12.474], [-5.834, -1.071, -12.312], [-1.847, -5.122, -12.274], [-3.397, -6.459, -11.087], [-1.552, -8.449, -10.837], [-0.235, -6.238, -10.782], [-4.463, -12.242, -10.79], [-1.525, -12.107, -10.706], [-3.076, -2.664, -10.514], [-0.067, -2.698, -10.411], [-4.595, -3.892, -10.278], [-3.118, -10.0, -10.21], [-6.034, -9.964, -10.094], [-1.573, -3.917, -10.041], [-4.624, -5.774, -9.77], [-6.037, -11.883, -9.679], [-2.991, -11.904, -9.456], [-4.542, -9.338, -9.317], [-1.44, -5.592, -9.191], [-3.053, -1.532, -8.897], [-6.07, -1.477, -8.885], [-4.596, -7.586, -8.798], [-1.556, -7.493, -8.724], [-4.554, -11.559, -8.214], [-3.091, -5.486, -8.198], [-5.979, -5.494, -8.112], [-1.526, -11.665, -8.142], [-4.556, -1.345, -7.493], [-1.504, -1.316, -7.464], [-3.05, -7.36, -7.407], [-0.004, -7.396, -7.377], [-3.12, -9.361, -7.304], [0.037, -9.359, -7.236], [-1.505, -3.242, -7.214], [-4.552, -3.218, -7.202], [-1.54, -10.306, -6.88], [-3.044, -4.168, -6.823], [-6.052, -4.153, -6.777], [-4.577, -10.404, -6.728], [-4.554, -7.053, -6.263], [-3.045, -0.954, -6.311], [-1.527, -7.051, -6.255], [0.02, -0.95, -6.304], [-4.558, -10.821, -5.006], [-3.038, -4.642, -5.066], [-1.528, -10.709, -5.097], [0.002, -4.656, -5.042], [-4.557, -7.505, -4.484], [-3.038, -1.377, -4.484], [-1.519, -7.505, -4.484], [0.0, -1.377, -4.484], [-4.557, -2.371, -4.196], [-3.038, -8.498, -4.196], [-1.519, -2.371, -4.196], [0.0, -8.498, -4.196], [-4.557, -4.28, -3.866], [-3.038, -10.408, -3.866], [-1.519, -4.28, -3.866], [0.0, -10.408, -3.866], [-4.557, -6.171, -3.178], [-3.038, -0.043, -3.178], [-1.519, -6.171, -3.178], [0.0, -0.043, -3.178], [-4.557, -10.242, -2.462], [-3.038, -4.115, -2.462], [-1.519, -10.242, -2.462], [0.0, -4.115, -2.462], [-4.557, -12.133, -1.775], [-3.038, -6.005, -1.775], [-1.519, -12.133, -1.775], [0.0, -6.005, -1.775], [-4.557, -1.787, -1.445], [-3.038, -7.915, -1.445], [-1.519, -1.787, -1.445], [0.0, -7.915, -1.445], [-4.557, -8.908, -1.156], [-3.038, -2.78, -1.156], [-1.519, -8.908, -1.156], [0.0, -2.78, -1.156], [-4.557, -5.652, -0.616], [-3.038, -11.78, -0.616], [-1.519, -5.652, -0.616], [0.0, -11.78, -0.616], [-4.557, -9.376, 0.616], [-3.038, -3.248, 0.616], [-1.519, -9.376, 0.616], [0.0, -3.248, 0.616], [-4.557, -6.119, 1.156], [-3.038, -12.247, 1.156], [-1.519, -6.119, 1.156], [0.0, -12.247, 1.156], [-4.557, -0.985, 1.445], [-3.038, -7.113, 1.445], [-1.519, -0.985, 1.445], [0.0, -7.113, 1.445], [-4.557, -2.894, 1.775], [-3.038, -9.022, 1.775], [-1.519, -2.894, 1.775], [0.0, -9.022, 1.775], [-4.557, -4.785, 2.462], [-3.038, -10.913, 2.462], [-1.519, -4.785, 2.462], [0.0, -10.913, 2.462], [-4.557, -8.857, 3.178], [-3.038, -2.729, 3.178], [-1.519, -8.857, 3.178], [0.0, -2.729, 3.178], [-4.557, -10.747, 3.866], [-3.038, -4.619, 3.866], [-1.519, -10.747, 3.866], [0.0, -4.619, 3.866], [-4.557, -0.401, 4.196], [-3.038, -6.529, 4.196], [-1.519, -0.401, 4.196], [0.0, -6.529, 4.196], [-4.557, -7.522, 4.484], [-3.038, -1.394, 4.484], [-1.519, -7.522, 4.484], [0.0, -1.394, 4.484], [-4.555, -4.241, 5.018], [-3.035, -10.391, 5.043], [-1.52, -4.262, 5.035], [-0.004, -10.373, 5.041], [-4.555, -8.013, 6.261], [-3.045, -1.834, 6.254], [-1.517, -7.986, 6.283], [-0.001, -1.794, 6.288], [-4.559, -4.715, 6.766], [-1.504, -4.743, 6.796], [-0.004, -10.843, 6.801], [-3.034, -10.858, 6.81], [-6.058, -5.736, 7.07], [-4.565, -11.801, 7.163], [-3.044, -5.709, 7.158], [-1.512, -11.802, 7.207], [-3.043, -7.635, 7.412], [-6.069, -7.629, 7.415], [-1.544, -1.466, 7.42], [-4.542, -1.456, 7.429], [-1.507, -3.382, 8.068], [-4.589, -3.392, 8.076], [-3.017, -9.519, 8.12], [0.002, -9.539, 8.182], [-3.042, -1.343, 8.786], [-4.577, -7.501, 8.797], [-0.026, -1.308, 8.881], [-1.476, -7.427, 8.895], [-3.052, -3.236, 9.296], [-4.518, -9.487, 9.502], [-1.506, -9.3, 9.509], [-0.041, -3.142, 9.577], [-0.064, -5.043, 9.725], [-3.055, -5.094, 9.925], [-4.636, -6.068, 9.912], [-4.459, -11.319, 10.025], [-6.015, -0.011, 10.218], [-1.439, -11.114, 10.268], [-1.507, -6.127, 10.29], [-3.014, -8.929, 10.64], [-4.489, -2.833, 10.691], [-1.692, -2.839, 10.694], [-5.964, -9.07, 10.906], [-3.019, -0.623, 11.059], [-4.63, -6.289, 11.755], [-0.686, -10.364, 12.101], [-3.528, -4.253, 12.38], [-4.003, -8.37, 12.533], [-0.538, -3.143, 12.554], [-0.692, -6.081, 12.575], [-0.157, -0.507, 12.659], [-2.275, -10.586, 14.073], [-5.13, -10.607, 14.135], [-2.285, -2.036, 14.288], [-4.971, -2.191, 14.418], [-2.421, -6.4, 14.457], [-5.078, -6.34, 14.618], [-0.709, -4.225, 15.496], [-0.756, -8.448, 15.51], [-3.763, -8.59, 15.666], [-3.687, -4.234, 15.766], [-3.693, -0.131, 15.752], [-0.66, -0.234, 15.697], [-5.363, -6.349, 17.296], [-2.212, -6.353, 17.235], [-5.32, -10.438, 17.212], [-2.158, -10.438, 17.214], [-5.274, -2.258, 17.274], [-2.196, -2.24, 17.246], [-3.762, -8.405, 18.599], [-3.736, -0.204, 18.678], [-3.742, -4.3, 18.69], [-0.724, -8.406, 18.664], [-0.698, -0.223, 18.756], [-0.72, -4.278, 18.645], [-2.224, -6.36, 20.141], [-5.27, -6.344, 20.151], [-2.209, -10.441, 20.189], [-5.29, -10.444, 20.203], [-2.216, -2.239, 20.211], [-5.253, -2.243, 20.227]]}, "structure_relaxed_in_r2scan": {"lattice_angstrom": [[-6.077, 0.0, 0.0], [0.0, -12.256, 0.0], [1.423, 3.421, 38.24]], "species": ["La", "Pd", "La", "Pd", "La", "Pd", "Pd", "Pd", "Pd", "Pd", "Pd", "Pd", "Ga", "Pd", "La", "La", "Pd", "La", "Pd", "La", "O", "La", "O", "O", "O", "Ga", "Ga", "O", "O", "O", "O", "Ga", "Ga", "Ga", "Ga", "Ga", "O", "O", "O", "O", "O", "O", "O", "O", "Ga", "Ga", "Ga", "Ga", "O", "O", "O", "O", "Ga", "Ga", "Ga", "Ga", "O", "O", "O", "O", "O", "O", "O", "O", "Ga", "Ga", "Ga", "Ga", "O", "O", "O", "O", "Ga", "Ga", "Ga", "Ga", "O", "O", "O", "O", "O", "O", "O", "O", "Ga", "Ga", "Ga", "Ga", "O", "O", "O", "O", "Ga", "Ga", "Ga", "Ga", "O", "O", "O", "O", "O", "O", "O", "O", "Ga", "Ga", "Ga", "Ga", "O", "O", "O", "O", "Ga", "Ga", "Ga", "Ga", "O", "O", "O", "O", "O", "O", "O", "O", "Ga", "Ga", "Ga", "Ga", "O", "O", "O", "O", "Ga", "Ga", "Ga", "Ga", "O", "O", "O", "O", "O", "O", "O", "O", "Ga", "Ga", "Ga", "Ga", "O", "O", "O", "O", "Ga", "Ga", "Ga", "Ga", "O", "O", "O", "O", "O", "O", "O", "O", "Ga", "Ga", "Ga", "Ga", "O", "O", "Ga", "O", "Ga", "O", "Ga", "O", "O", "O", "O", "La", "O", "Ga", "La", "La", "Pd", "Pd", "Pd", "Pd", "Pd", "Pd", "Pd", "Pd", "Pd", "La", "La", "Pd", "Pd", "Pd", "La", "Pd", "Pd", "Pd", "Pd", "Pd", "Pd", "La", "La", "La", "Pd", "Pd", "Pd", "Pd", "Pd", "Pd", "Pd", "Pd", "Pd"], "cartesian_positions_angstrom": [[-2.067, -7.673, -16.635], [-5.11, -11.695, -16.676], [-2.054, -11.722, -16.617], [-5.09, -3.597, -16.475], [-2.048, -3.598, -16.454], [-5.083, -7.732, -16.509], [-3.702, -1.358, -15.098], [-0.543, -1.5, -15.041], [-3.605, -5.681, -14.963], [-0.552, -9.724, -15.003], [-0.355, -5.68, -15.003], [-3.699, -9.86, -14.933], [-5.442, -11.702, -14.246], [-2.019, -7.833, -13.729], [-4.853, -3.388, -13.563], [-4.986, -7.729, -13.516], [-2.09, -2.381, -12.847], [-2.749, -11.851, -12.571], [-5.728, -1.083, -12.354], [-1.751, -5.099, -12.332], [-2.986, -6.224, -10.67], [-1.487, -8.445, -10.816], [-0.098, -6.252, -10.803], [-4.388, -12.166, -10.809], [-1.482, -12.007, -10.727], [-3.053, -2.696, -10.49], [-0.045, -2.7, -10.427], [-4.582, -3.865, -10.156], [-3.038, -9.938, -10.082], [-5.962, -9.928, -10.067], [-1.527, -3.88, -9.979], [-4.619, -5.731, -9.73], [-5.97, -11.866, -9.747], [-2.948, -11.863, -9.49], [-4.494, -9.296, -9.271], [-1.56, -5.636, -9.287], [-3.031, -1.494, -8.888], [-6.051, -1.431, -8.886], [-4.575, -7.554, -8.763], [-1.534, -7.521, -8.676], [-4.536, -11.555, -8.194], [-3.074, -5.472, -8.068], [-6.049, -5.487, -8.124], [-1.542, -11.64, -8.113], [-4.552, -1.308, -7.511], [-1.495, -1.266, -7.475], [-3.049, -7.321, -7.38], [-0.019, -7.357, -7.392], [-3.14, -9.335, -7.232], [0.034, -9.342, -7.185], [-1.499, -3.172, -7.131], [-4.559, -3.178, -7.145], [-1.55, -10.279, -6.877], [-3.034, -4.116, -6.801], [-6.062, -4.152, -6.814], [-4.591, -10.412, -6.721], [-4.575, -7.037, -6.24], [-3.048, -0.934, -6.289], [-1.526, -7.04, -6.223], [0.028, -0.905, -6.282], [-4.559, -10.803, -4.985], [-3.038, -4.615, -5.034], [-1.528, -10.694, -5.075], [0.002, -4.625, -5.039], [-4.557, -7.505, -4.484], [-3.038, -1.377, -4.484], [-1.519, -7.505, -4.484], [0.0, -1.377, -4.484], [-4.557, -2.371, -4.196], [-3.038, -8.498, -4.196], [-1.519, -2.371, -4.196], [0.0, -8.498, -4.196], [-4.557, -4.28, -3.866], [-3.038, -10.408, -3.866], [-1.519, -4.28, -3.866], [0.0, -10.408, -3.866], [-4.557, -6.171, -3.178], [-3.038, -0.043, -3.178], [-1.519, -6.171, -3.178], [0.0, -0.043, -3.178], [-4.557, -10.242, -2.462], [-3.038, -4.115, -2.462], [-1.519, -10.242, -2.462], [0.0, -4.115, -2.462], [-4.557, -12.133, -1.775], [-3.038, -6.005, -1.775], [-1.519, -12.133, -1.775], [0.0, -6.005, -1.775], [-4.557, -1.787, -1.445], [-3.038, -7.915, -1.445], [-1.519, -1.787, -1.445], [0.0, -7.915, -1.445], [-4.557, -8.908, -1.156], [-3.038, -2.78, -1.156], [-1.519, -8.908, -1.156], [0.0, -2.78, -1.156], [-4.557, -5.652, -0.616], [-3.038, -11.78, -0.616], [-1.519, -5.652, -0.616], [0.0, -11.78, -0.616], [-4.557, -9.376, 0.616], [-3.038, -3.248, 0.616], [-1.519, -9.376, 0.616], [0.0, -3.248, 0.616], [-4.557, -6.119, 1.156], [-3.038, -12.247, 1.156], [-1.519, -6.119, 1.156], [0.0, -12.247, 1.156], [-4.557, -0.985, 1.445], [-3.038, -7.113, 1.445], [-1.519, -0.985, 1.445], [0.0, -7.113, 1.445], [-4.557, -2.894, 1.775], [-3.038, -9.022, 1.775], [-1.519, -2.894, 1.775], [0.0, -9.022, 1.775], [-4.557, -4.785, 2.462], [-3.038, -10.913, 2.462], [-1.519, -4.785, 2.462], [0.0, -10.913, 2.462], [-4.557, -8.857, 3.178], [-3.038, -2.729, 3.178], [-1.519, -8.857, 3.178], [0.0, -2.729, 3.178], [-4.557, -10.747, 3.866], [-3.038, -4.619, 3.866], [-1.519, -10.747, 3.866], [0.0, -4.619, 3.866], [-4.557, -0.401, 4.196], [-3.038, -6.529, 4.196], [-1.519, -0.401, 4.196], [0.0, -6.529, 4.196], [-4.557, -7.522, 4.484], [-3.038, -1.394, 4.484], [-1.519, -7.522, 4.484], [0.0, -1.394, 4.484], [-4.558, -4.271, 5.003], [-3.04, -10.408, 5.022], [-1.521, -4.287, 5.02], [-0.004, -10.389, 5.016], [-4.567, -8.012, 6.25], [-3.055, -1.869, 6.228], [-1.529, -8.009, 6.256], [-0.015, -1.834, 6.262], [-4.573, -4.753, 6.767], [-1.518, -4.767, 6.8], [-0.016, -10.867, 6.792], [-3.054, -10.883, 6.81], [-6.078, -5.767, 7.038], [-4.582, -11.85, 7.082], [-3.054, -5.745, 7.109], [-1.527, -11.847, 7.099], [-3.047, -7.668, 7.429], [-6.093, -7.663, 7.428], [-1.557, -1.498, 7.423], [-4.563, -1.499, 7.427], [-1.528, -3.407, 8.054], [-4.601, -3.424, 8.05], [-3.056, -9.54, 8.089], [-0.011, -9.559, 8.135], [-3.07, -1.378, 8.743], [-4.606, -7.507, 8.808], [-0.038, -1.34, 8.857], [-1.517, -7.482, 8.855], [-3.076, -3.256, 9.298], [-4.567, -9.49, 9.505], [-1.532, -9.391, 9.528], [-0.075, -3.168, 9.592], [-0.093, -5.073, 9.719], [-3.059, -5.118, 9.884], [-4.652, -6.065, 9.939], [-4.515, -11.338, 9.926], [-6.083, 0.015, 10.191], [-1.556, -11.262, 9.993], [-1.524, -6.188, 10.289], [-3.064, -9.022, 10.627], [-4.518, -2.886, 10.668], [-1.721, -2.849, 10.677], [-6.07, -9.158, 10.821], [-3.04, -0.518, 10.992], [-4.59, -6.265, 11.779], [-0.49, -10.215, 12.338], [-3.459, -4.188, 12.356], [-3.686, -8.232, 12.569], [-0.49, -3.039, 12.577], [-0.718, -6.144, 12.589], [-0.109, -0.403, 12.662], [-2.215, -10.537, 14.103], [-4.947, -10.543, 14.179], [-2.224, -1.993, 14.319], [-4.898, -2.093, 14.397], [-2.354, -6.3, 14.537], [-5.019, -6.254, 14.567], [-0.627, -4.14, 15.553], [-0.654, -8.394, 15.528], [-3.698, -8.502, 15.68], [-3.632, -4.144, 15.77], [-3.602, -0.095, 15.79], [-0.576, -0.141, 15.721], [-5.267, -6.284, 17.252], [-2.102, -6.288, 17.244], [-5.227, -10.366, 17.247], [-2.095, -10.36, 17.242], [-5.193, -2.178, 17.278], [-2.119, -2.171, 17.259], [-3.685, -8.323, 18.606], [-3.659, -0.135, 18.718], [-3.666, -4.244, 18.666], [-0.642, -8.339, 18.672], [-0.623, -0.145, 18.777], [-0.63, -4.216, 18.689], [-2.153, -6.289, 20.17], [-5.198, -6.28, 20.172], [-2.153, -10.368, 20.236], [-5.199, -10.38, 20.264], [-2.156, -2.188, 20.239], [-5.181, -2.193, 20.228]]}}], "notes_on_the_results": {"notes": ["in cell 2 one or more of the contact's atoms have at least four O neighbours, as in their oxide, which the mixed layer's thickness can miss; the barrier is that of this reacted interface", "in cell 1 the two interfaces together hold much more O than the semiconductor's formula gives, as the search could add and remove atoms; a real contact with less O to draw on could have another barrier", "at electron barriers under 0.31 eV the Fermi level is inside r²SCAN's own conduction band, whose electrons may hold the barrier up", "in 1 of its 2 cells the two crystals have mixed, so the interface isn't abrupt: the barrier there is that of the mixed layer found, and not of the contact's own crystal and face, and the interface energy includes the heat of that reaction, as far as this thin cell and short search let it go", "the search could add or remove atoms at the chemical potentials given, as if from a reservoir, and the interface energy includes what that gained; had the two crystals been their only source, with pure elements left over, the same cells would give 0.89 J/m², or less if those elements reacted in turn", "the valence edge is the highest level on the k-mesh, without spin–orbit coupling, so the gap and the hole barrier may be a little over this method's converged values"]}, "run_times": ["structure search with the learned potential PET-MAD, 4 runs (214 to 223 atoms): 767 to 1,213 s each on 16 vCPUs (AMD EPYC).", "r²SCAN relaxation, 2 runs (217 to 223 atoms): 778 to 884 s each on 16 vCPUs (Intel Xeon).", "r²SCAN single point (223 atoms): 1,436 s on 16 vCPUs (Intel Xeon).", "r²SCAN single point (217 atoms): 281 s on 16 vCPUs (Intel Xeon)."]}